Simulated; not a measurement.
{"series": "Core levels of the products of the adsorption of the fluoromethanes on bare cubic TaN(100), distorted", "what_changes": "the number of F", "about": "These values are gathered from the members' own records, and the series may have further members that aren't given here. A pair of members is compared in the methods that have both. The methods disagree on it if two put it in opposite orders, each by more than any stated margin, and it's otherwise too close to tell if one is within that margin. Signs are counted likewise. A percentage is null where the mean size is within the margin. Agreement between methods doesn't show that they're right.", "quantities": [{"quantity": "F 1s binding energy from the Fermi level, in eV", "methods_and_checks": ["Plane-wave PAW DFT in VASP 6.6.1, as the difference of total energies with and without a core hole, corrected on a surface for the hole's periodic images. Each functional takes the same structure, which r²SCAN+rVV10 in our DFT code relaxed, mostly from a learned potential's proposal. Each element's binding energies are tied to one measured line, so the functionals' agreement on their size shows little, and it's their changes between members that test them. The runs have a frozen core, and on our test molecules r²SCAN's 2p shifts of Al, Si, P and S were on average 6 to 7% larger than all-electron PySCF's, by up to 0.6 eV, and some metals' were off by as large a share or more. A small shift whose initial- and final-state parts nearly cancel can be off by a larger one. A member with unlike atoms of an element gives the sort that its note names. Unless the quantity names an element, that atom can be of another element from one member to the next, as the one that binds comes first. Outside metals each face has its own zero, its vacuum level, so a change of binding energy between faces includes that of their potentials, and spectra wouldn't show it as it stands. Members can differ in their site and coverage, and their own records have the known errors."], "members": [{"member": "CH3F", "note": "1s of F, bonded to Ta of the surface; its own record has a doubt; its sort is unchecked against measurements. Here the slab is probably too thin or too distorted, so Ta's lines may be off by 0.8 eV, which can be most of a shift, and others are less sure.", "r²SCAN": 684.32, "RPBE": 684.27, "PBEsol": 684.29}, {"member": "CF4", "note": "1s of F, bonded to Ta of the surface; its own record has a doubt; its sort is unchecked against measurements. Here the slab is probably too thin or too distorted, so Ta's lines may be off by 0.8 eV, which can be most of a shift, and others are less sure.", "r²SCAN": 684.29, "RPBE": 684.25, "PBEsol": 684.27}], "agreement": {"margin": 0.1, "all methods": {"on_each_member's_sign": {"agree": 2, "disagree": 0}, "on_each_pair's_order": {"agree": 0, "disagree": 0, "too_close_to_tell": 1}}, "RPBE against r²SCAN": {"on_each_member's_sign": {"agree": 2, "disagree": 0}, "on_each_pair's_order": {"agree": 0, "disagree": 0, "too_close_to_tell": 1}, "mean_difference": -0.045, "mean_absolute_difference_as_percent_of_the_mean_size": 0.0, "mean_absolute_difference_in_changes_between_members_as_percent_of_their_mean_size": null}, "PBEsol against r²SCAN": {"on_each_member's_sign": {"agree": 2, "disagree": 0}, "on_each_pair's_order": {"agree": 0, "disagree": 0, "too_close_to_tell": 1}, "mean_difference": -0.025, "mean_absolute_difference_as_percent_of_the_mean_size": 0.0, "mean_absolute_difference_in_changes_between_members_as_percent_of_their_mean_size": null}}}, {"quantity": "shift of the named atom's line from the free molecule's, in eV", "methods_and_checks": ["Plane-wave PAW DFT in VASP 6.6.1, as the difference of total energies with and without a core hole, corrected on a surface for the hole's periodic images. Each functional takes the same structure, which r²SCAN+rVV10 in our DFT code relaxed, mostly from a learned potential's proposal. Each element's binding energies are tied to one measured line, so the functionals' agreement on their size shows little, and it's their changes between members that test them. The runs have a frozen core, and on our test molecules r²SCAN's 2p shifts of Al, Si, P and S were on average 6 to 7% larger than all-electron PySCF's, by up to 0.6 eV, and some metals' were off by as large a share or more. A small shift whose initial- and final-state parts nearly cancel can be off by a larger one. A member with unlike atoms of an element gives the sort that its note names. Unless the quantity names an element, that atom can be of another element from one member to the next, as the one that binds comes first. Outside metals each face has its own zero, its vacuum level, so a change of binding energy between faces includes that of their potentials, and spectra wouldn't show it as it stands. Members can differ in their site and coverage, and their own records have the known errors."], "members": [{"member": "CH3F", "note": "1s of F, bonded to Ta of the surface; counted from free CH3F's F bonded to C; its own record has a doubt; its sort is unchecked against measurements. Here the slab is probably too thin or too distorted, so Ta's lines may be off by 0.8 eV, which can be most of a shift, and others are less sure.", "r²SCAN": -5.24, "RPBE": -5.38, "PBEsol": -5.18}, {"member": "CF4", "note": "1s of F, bonded to Ta of the surface; counted from free CF4's F bonded to C; its own record has a doubt; its sort is unchecked against measurements. Here the slab is probably too thin or too distorted, so Ta's lines may be off by 0.8 eV, which can be most of a shift, and others are less sure.", "r²SCAN": -7.82, "RPBE": -7.72, "PBEsol": -7.57}], "agreement": {"margin": 0.1, "all methods": {"on_each_member's_sign": {"agree": 2, "disagree": 0}, "on_each_pair's_order": {"agree": 1, "disagree": 0}}, "RPBE against r²SCAN": {"on_each_member's_sign": {"agree": 2, "disagree": 0}, "on_each_pair's_order": {"agree": 1, "disagree": 0}, "mean_difference": -0.02, "mean_absolute_difference_as_percent_of_the_mean_size": 1.8, "mean_absolute_difference_in_changes_between_members_as_percent_of_their_mean_size": 9.3}, "PBEsol against r²SCAN": {"on_each_member's_sign": {"agree": 2, "disagree": 0}, "on_each_pair's_order": {"agree": 1, "disagree": 0}, "mean_difference": 0.155, "mean_absolute_difference_as_percent_of_the_mean_size": 2.4, "mean_absolute_difference_in_changes_between_members_as_percent_of_their_mean_size": 7.4}}}, {"quantity": "C 1s binding energy from the Fermi level, in eV", "methods_and_checks": ["Plane-wave PAW DFT in VASP 6.6.1, as the difference of total energies with and without a core hole, corrected on a surface for the hole's periodic images. Each functional takes the same structure, which r²SCAN+rVV10 in our DFT code relaxed, mostly from a learned potential's proposal. Each element's binding energies are tied to one measured line, so the functionals' agreement on their size shows little, and it's their changes between members that test them. The runs have a frozen core, and on our test molecules r²SCAN's 2p shifts of Al, Si, P and S were on average 6 to 7% larger than all-electron PySCF's, by up to 0.6 eV, and some metals' were off by as large a share or more. A small shift whose initial- and final-state parts nearly cancel can be off by a larger one. A member with unlike atoms of an element gives the sort that its note names. Unless the quantity names an element, that atom can be of another element from one member to the next, as the one that binds comes first. Outside metals each face has its own zero, its vacuum level, so a change of binding energy between faces includes that of their potentials, and spectra wouldn't show it as it stands. Members can differ in their site and coverage, and their own records have the known errors."], "members": [{"member": "CH3F", "note": "1s of C in CH3, bonded to 3 H, and to Ta of the surface; its own record has a doubt; its sort is unchecked against measurements. Here the slab is probably too thin or too distorted, so Ta's lines may be off by 0.8 eV, which can be most of a shift, and others are less sure.", "r²SCAN": 283.15, "RPBE": 283.18, "PBEsol": 283.14}, {"member": "CF4", "note": "1s of C in CF2, bonded to 2 F, and to Ta of the surface; its own record has a doubt; its sort is unchecked against measurements. Here the slab is probably too thin or too distorted, so Ta's lines may be off by 0.8 eV, which can be most of a shift, and others are less sure.", "r²SCAN": 286.04, "RPBE": 286.02, "PBEsol": 286.28}], "agreement": {"margin": 0.1, "all methods": {"on_each_member's_sign": {"agree": 2, "disagree": 0}, "on_each_pair's_order": {"agree": 1, "disagree": 0}}, "RPBE against r²SCAN": {"on_each_member's_sign": {"agree": 2, "disagree": 0}, "on_each_pair's_order": {"agree": 1, "disagree": 0}, "mean_difference": 0.005, "mean_absolute_difference_as_percent_of_the_mean_size": 0.0, "mean_absolute_difference_in_changes_between_members_as_percent_of_their_mean_size": 1.7}, "PBEsol against r²SCAN": {"on_each_member's_sign": {"agree": 2, "disagree": 0}, "on_each_pair's_order": {"agree": 1, "disagree": 0}, "mean_difference": 0.115, "mean_absolute_difference_as_percent_of_the_mean_size": 0.0, "mean_absolute_difference_in_changes_between_members_as_percent_of_their_mean_size": 8.7}}}, {"quantity": "shift from the substrate's own line, of a surface atom that the species has changed, in eV", "methods_and_checks": ["Plane-wave PAW DFT in VASP 6.6.1, as the difference of total energies with and without a core hole, corrected on a surface for the hole's periodic images. Each functional takes the same structure, which r²SCAN+rVV10 in our DFT code relaxed, mostly from a learned potential's proposal. Each element's binding energies are tied to one measured line, so the functionals' agreement on their size shows little, and it's their changes between members that test them. The runs have a frozen core, and on our test molecules r²SCAN's 2p shifts of Al, Si, P and S were on average 6 to 7% larger than all-electron PySCF's, by up to 0.6 eV, and some metals' were off by as large a share or more. A small shift whose initial- and final-state parts nearly cancel can be off by a larger one. A member with unlike atoms of an element gives the sort that its note names. Unless the quantity names an element, that atom can be of another element from one member to the next, as the one that binds comes first. Outside metals each face has its own zero, its vacuum level, so a change of binding energy between faces includes that of their potentials, and spectra wouldn't show it as it stands. Members can differ in their site and coverage, and their own records have the known errors."], "members": [{"member": "CH3F", "note": "4f7/2 of surface Ta bonded to 5 N, and to F of the species; its own record has a doubt; its sort is unchecked against measurements. Here the slab is probably too thin or too distorted, so Ta's lines may be off by 0.8 eV, which can be most of a shift, and others are less sure.", "r²SCAN": 0.42, "RPBE": 0.33, "PBEsol": 0.3}, {"member": "CF4", "note": "4f7/2 of surface Ta bonded to 5 N, and to F of the species; its own record has a doubt; its sort is unchecked against measurements. Here the slab is probably too thin or too distorted, so Ta's lines may be off by 0.8 eV, which can be most of a shift, and others are less sure.", "r²SCAN": 0.35, "RPBE": 0.26, "PBEsol": 0.23}], "agreement": {"margin": 0.1, "all methods": {"on_each_member's_sign": {"agree": 2, "disagree": 0}, "on_each_pair's_order": {"agree": 0, "disagree": 0, "too_close_to_tell": 1}}, "RPBE against r²SCAN": {"on_each_member's_sign": {"agree": 2, "disagree": 0}, "on_each_pair's_order": {"agree": 0, "disagree": 0, "too_close_to_tell": 1}, "mean_difference": -0.09, "mean_absolute_difference_as_percent_of_the_mean_size": 23.4, "mean_absolute_difference_in_changes_between_members_as_percent_of_their_mean_size": null}, "PBEsol against r²SCAN": {"on_each_member's_sign": {"agree": 2, "disagree": 0}, "on_each_pair's_order": {"agree": 0, "disagree": 0, "too_close_to_tell": 1}, "mean_difference": -0.12, "mean_absolute_difference_as_percent_of_the_mean_size": 31.2, "mean_absolute_difference_in_changes_between_members_as_percent_of_their_mean_size": null}}}]}